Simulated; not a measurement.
{"formula": "Bi2Po2Se", "space_group": "R-3m", "property": "orbital make-up of the electronic states", "method": {"name": "r²SCAN+rVV10, with Löwdin's projections of the states", "program": "our DFT code", "known_error": "In our tests on 61 crystals, our DFT code and VASP agreed within 0.05 eV on a centre and 1 point on a share nine times in ten, but another choice of orbitals often changes a share by 10 to 60% of itself, and typically moves a centre by 0.1 eV, or by 0.3 for an early metal's d and 0.7 for a metal's p."}, "notes": ["Our DFT code projects the states on free atoms' orbitals, made orthogonal by Löwdin's method, and our own script averages over energy, so counts and shares are approximate.", "A shell's centre is the mean energy of the middle 80% of its filled states, over all its element's atoms, and its marks are the means around their 10% and 90% points. Its count includes its share of the bonds, so a formally empty shell has one too.", "Energies are from the valence-band top, and states are counted down to −17 eV. A shell may have gaps between its marks, so its centre is a mean and needn't be a level. Weight in a distant band can pull a mark far out, and the centre too.", "The shares of the highest filled and the lowest empty state are means over any states that are degenerate with them. Those within 0.3 eV can differ, since a flatter band nearby can outweigh that state.", "The rest of the states lies in shells that aren't named, such as most elements' outer s, or in no orbital, as between the atoms.", "These states are calculated without spin–orbit coupling, which would split Bi 6p, Po 6p and Se 4p, and could mix or swap the make-up of the band edges.", "The remaining notes are on the crystal's structure and ground state.", "Nearly all the compounds of Po from which the hull is built are copies of like elements' compounds, so a missing competing phase is likelier than usual.", "Without spin–orbit coupling, the gap in r²SCAN+rVV10 of a compound of Pb, Bi or Po can be far wider than the real one, as it is in PbTe and Bi₂Te₃.", "With spin–orbit coupling a gap in r²SCAN+rVV10 is usually too narrow, so it needn't be nearer the real one than the gap without."], "caution": "Some of these results are doubtful; see the notes after them.", "structure": {"cell": {"a": 4.368, "c": 31.003}, "sites": [["Bi", "6c", 0, 0, 0.3917], ["Po", "6c", 0, 0, 0.2156], ["Se", "3a", 0, 0, 0]], "relaxed_in": "r²SCAN+rVV10", "starting_structure": "a guess, made by putting other elements into another crystal's structure, with its cell estimated from like compounds, by learned potentials and a fit to DFT's volumes"}, "values": {"filled_shells": {"Bi 6s": {"electrons_per_atom": 2.0, "centre_eV": -10.72, "lower_mark_eV": -13.4, "upper_mark_eV": -5.1}, "Bi 6p": {"electrons_per_atom": 2.6, "centre_eV": null, "lower_mark_eV": null, "upper_mark_eV": -1.4}, "Po 6p": {"electrons_per_atom": 4.2, "centre_eV": -2.24, "lower_mark_eV": -4.9, "upper_mark_eV": -0.8}, "Se 4p": {"electrons_per_atom": 4.6, "centre_eV": -2.65, "lower_mark_eV": -5.2, "upper_mark_eV": -0.8}}, "shares_within_0.3_eV_of_the_valence_band_top_percent": {"Po 6p": 55, "Bi 6p": 16, "Se 4p": 15, "Bi 6s": 10, "the rest": 5}, "shares_within_0.3_eV_of_the_conduction_band_bottom_percent": {"Bi 6p": 55, "Po 6p": 23, "Bi 6s": 4, "Se 4p": 3, "the rest": 15}, "shares_of_the_highest_filled_state_percent": {"Po 6p": 62, "Bi 6s": 13, "Se 4p": 12, "Bi 6p": 9, "the rest": 4}, "shares_of_the_lowest_empty_state_percent": {"Bi 6p": 69, "Po 6p": 10, "Bi 6s": 2, "the rest": 19}}, "ground_state": {"method": "r²SCAN+rVV10", "program": "our DFT code", "energy_above_hull_meV_per_atom": 0, "magnetic_order": "none"}, "notes_on_the_results": {"notes": ["Part of Bi 6p lies far down, among the s bands, which pull its lower mark down to −9.0 eV, and can pull its centre too, which comes out at −3.33 eV, so neither is given as a value.", "At the conduction-band bottom the band is so light that few k-points lie near it, so the shares within 0.3 eV of it may be off by 10 points.", "The remaining notes are on the crystal's structure and ground state.", "Spin–orbit coupling takes the ground state's density of states at the Fermi level from 0.00 to 0.03 per eV per atom."]}, "run_times": {"this_property": ["Our DFT code, r²SCAN+rVV10 single point with density of states (5 atoms, 8×8×8 k-mesh, 15×15×15 k-mesh for the density of states): 13 s on 16 vCPUs (AMD EPYC)."]}}